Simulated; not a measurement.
{"formula": "GeAs2Te4", "space_group": "R-3m", "property": "Seebeck coefficient against doping and temperature", "of": {"carriers": "holes"}, "method": {"name": "Boltzmann equation at a constant relaxation time, on HSE06's bands with spin–orbit coupling, as our own script fitted them to its levels and r²SCAN's", "program": "The DFT code and BoltzTraP2 26.3.1", "known_error": "In our tests on five undoped semimetals at 300 K, it had the wrong sign in two, and missed the measured coefficients by 8 to 79 μV/K, while it gave another, Fe₂VAl, a false gap of about 1 eV. In later tests with the DFT code on ScAs and WSi₂, whose bands overlap by over 1 eV, it had the right signs, and missed their small coefficients by up to 7 μV/K. In our tests on 16 doped crystals with gaps under 1 eV in r²SCAN, it missed 66 measured coefficients by 20 μV/K in the median, and nine in ten by under 70."}, "notes": ["BoltzTraP2 interpolated the bands from 723 k-points that symmetry leaves distinct, and misses further points near the edges by about 2 meV.", "The undoped values hang on the gap, and the coefficient above all on the assumption that electrons and holes have the same relaxation time. At 300 K they hold only for a perfect crystal, since a real one's defects can outnumber so few carriers.", "Each mass is that of one parabolic band with as many holes and the same conductivity or Seebeck coefficient. Those are of the holes alone, and count the undoped crystal's own among them.", "The values without an axis are for grains of all orientations side by side.", "While one sign of carrier conducts, the coefficient depends on how the relaxation time changes with energy, and not on its length. The second set of values has scattering in proportion to the density of states, which in doped crystals missed measurements by more, nearly always falling short, and sometimes had the wrong sign.", "Doping only moves the Fermi level in the static crystal's bands, which is crude at 10²¹ per cm³. Phonon drag and polarons are left out, and whether the crystal can be so doped or so heated isn't calculated.", "The remaining notes are on the crystal's structure and ground state.", "The ground state's two gaps alone don't show whether spin–orbit coupling has inverted the bands.", "With spin–orbit coupling a gap in r²SCAN+rVV10 is usually too narrow, unless the bands are inverted, so it needn't be nearer the real one than the gap without."], "caution": "Some of these results are doubtful; see the notes after them.", "structure": {"cell": {"a": 4.094, "c": 39.769}, "sites": [["Ge", "3a", 0, 0, 0], ["As", "6c", 0, 0, 0.4237], ["Te", "6c", 0, 0, 0.1295], ["Te", "6c", 0, 0, 0.2896]], "relaxed_in": "r²SCAN+rVV10", "starting_structure": "a calculated one from the Materials Project"}, "values": {"net_doping_per_cm3": [1e+18, 1e+19, 1e+20, 1e+21], "seebeck_coefficient_microvolt_per_K": {"300 K": [407, 223, 108, 41], "600 K": [60, 322, 198, 70], "900 K": [-43, 66, 239, 102]}, "seebeck_coefficient_with_scattering_by_density_of_states_microvolt_per_K": {"300 K": [326, 143, 21, 21], "600 K": [68, 216, 81, 27], "900 K": [-23, 43, 124, 38]}, "seebeck_coefficient_by_axis_microvolt_per_K": {"a": {"300 K": [409, 226, 113, 42], "600 K": [-11, 317, 206, 72], "900 K": [-83, 25, 241, 103]}, "c": {"300 K": [404, 219, 98, 38], "600 K": [276, 333, 183, 67], "900 K": [100, 187, 236, 100]}}, "conductivity_over_relaxation_time_1e18_per_ohm_m_s": {"300 K": [0.19, 1.8, 14, 91], "600 K": [0.59, 1.5, 12, 81], "900 K": [3.3, 3.4, 11, 73]}, "conductivity_over_relaxation_time_by_axis_1e18_per_ohm_m_s": {"a": {"300 K": [0.18, 1.7, 14, 100], "600 K": [0.67, 1.5, 12, 88], "900 K": [3.8, 3.8, 11, 78]}, "c": {"300 K": [0.21, 2.0, 15, 75], "600 K": [0.44, 1.5, 12, 68], "900 K": [2.2, 2.5, 9.8, 62]}}, "undoped_seebeck_coefficient_microvolt_per_K": {"300 K": -85, "600 K": -49, "900 K": -55}, "undoped_seebeck_coefficient_with_scattering_by_density_of_states_microvolt_per_K": {"300 K": -30, "600 K": -9, "900 K": -31}, "undoped_seebeck_coefficient_by_axis_microvolt_per_K": {"a": {"300 K": -218, "600 K": -119, "900 K": -95}, "c": {"300 K": 381, "600 K": 203, "900 K": 88}}, "undoped_conductivity_over_relaxation_time_1e18_per_ohm_m_s": {"300 K": 0.0083, "600 K": 0.59, "900 K": 3.3}, "undoped_conductivity_over_relaxation_time_by_axis_1e18_per_ohm_m_s": {"a": {"300 K": 0.0097, "600 K": 0.69, "900 K": 3.9}, "c": {"300 K": 0.0055, "600 K": 0.38, "900 K": 2.2}}, "undoped_carriers_of_each_sign_per_cm3": {"300 K": 1.9e+16, "600 K": 1.9e+18, "900 K": 1.3e+19}, "fermi_level_below_the_valence_band_top_eV": {"300 K": [-0.05, 0.01, 0.12, 0.29], "600 K": [-0.14, -0.06, 0.07, 0.28], "900 K": [-0.15, -0.13, 0.01, 0.26]}, "conductivity_mass_in_electron_masses": {"300 K": [0.15, 0.15, 0.2, 0.31], "600 K": [0.2, 0.2, 0.23, 0.35], "900 K": [0.26, 0.26, 0.28, 0.39]}, "seebeck_mass_in_electron_masses": {"300 K": [0.51, 0.54, 0.85, 1.4], "600 K": [0.82, 0.84, 1.0, 1.2], "900 K": [1.1, 1.1, 1.1, 1.2]}, "highest_power_factor_over_relaxation_time_1e10_W_per_m_K2_s": {"300 K": 26, "600 K": 62, "900 K": 91}, "doping_at_that_power_factor_per_cm3": {"300 K": 5e+20, "600 K": 4e+20, "900 K": 4e+20}, "seebeck_coefficient_at_that_power_factor_microvolt_per_K": {"300 K": 70, "600 K": 128, "900 K": 153}, "with_a_coefficient_of_at_least_100_microvolt_per_K": {"highest_power_factor_over_relaxation_time_1e10_W_per_m_K2_s": {"300 K": 18}, "doping_at_that_power_factor_per_cm3": {"300 K": 1e+20}, "seebeck_coefficient_at_that_power_factor_microvolt_per_K": {"300 K": 101}}, "gap_of_these_bands_eV": 0.31}, "ground_state": {"method": "r²SCAN+rVV10", "program": "dft", "energy_above_hull_meV_per_atom": 22, "magnetic_order": "none"}, "notes_on_the_results": {"notes": ["The bands are r²SCAN's, corrected by a fit to HSE06's own levels at 63 k-points. Near the edges the fit misses a point that is left out of it by about 8 meV, on average.", "The bands have a gap of 0.31 eV, against a gap of 0.10 eV in r²SCAN with spin–orbit coupling. HSE06 was made self-consistent on a thin k-mesh, which can widen a narrow gap by about 0.05 eV.", "Within 0.3 eV of their top, the valence bands have maxima at a point near k = (0.16, 0, 0.82) (6 valleys), at the zone-boundary point k = (0, 0, 1.5) (one valley, 0.17 eV lower) and at a point near k = (0.1, 0.16, 0.22) (6 valleys, 0.21 eV lower). Here k is in the reciprocal axes of the conventional cell. Valleys with a barrier of under 15 meV between them count as one.", "The undoped crystal's own electrons and holes change the coefficient by 10 μV/K or more up to 10¹⁹ per cm³ at 600 K and up to 10²⁰ at 900 K, and the second set's often at heavier doping and lower temperature too. Those values, of which some even have their sign reversed, hang on the gap, and on giving electrons and holes the same relaxation time.", "The highest power factor is sought among the dopings of 10¹⁷ to 10²¹ per cm³ that give the coefficient the carriers' own sign, and leave the Fermi level within 0.5 eV of the gap. At 300 K its coefficient is under 100 μV/K in size, so the carriers' own conduction of heat would leave a poor thermoelectric.", "The remaining notes are on the crystal's structure and ground state.", "In r²SCAN+rVV10, a gap as narrow as this crystal's is often half the real one, or less."]}, "run_times": {"this_property": ["r²SCAN single point, 2 runs (7 atoms): 7 s (64 k-points) and 8 s (256 k-points) on 4 vCPUs (AMD EPYC).", "r²SCAN single point with band energies, 5 runs (7 atoms, 128 k-points): from 8 s (bands at 11 k-points) to 15 s (bands at 90 k-points) on 4 vCPUs (AMD EPYC), summing to 53 s.", "r²SCAN+SOC single point with band energies, 10 runs (7 atoms, 98 k-points): from 8 s (bands at 11 k-points) to 28 s (bands at 132 k-points) on 16 vCPUs (AMD EPYC), summing to 2.8 min.", "r²SCAN+SOC single point with band energies (7 atoms, 98 k-points, bands at 4 k-points): 15 s on 4 vCPUs (AMD EPYC).", "Gaussian-process model of a hybrid's correction to the bands, 4 runs: 3 to 4 s each on 4 vCPUs (AMD EPYC), summing to 13 s.", "HSE06+SOC single point with band energies, 3 runs (7 atoms, 16 k-points, light settings): from 86 s (bands at 18 k-points) to 1.8 min (bands at 23 k-points) on 16 vCPUs (AMD EPYC), summing to 4.8 min.", "BoltzTraP2, band interpolation and Boltzmann transport (7 atoms, 8 bands, 723 irreducible k-points): 26 s on 4 vCPUs (AMD EPYC).", "BoltzTraP2, band interpolation and search for valleys (7 atoms, 8 bands, 723 irreducible k-points): 22 s on 4 vCPUs (AMD EPYC).", "Together these used 2.2 vCPU-hours."]}}